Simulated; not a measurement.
{"formula": "C6H8CoO4", "space_group": "P2/c", "property": "band gap", "method": {"name": "HSE06, without phonons or spin–orbit coupling", "program": "dft", "known_error": "In our tests on 44 magnetic insulators of 3d metals, HSE06 missed the measured gap, mostly an edge of absorption, by 0.7 eV on average, and was usually too wide."}, "notes": ["Whether the gap is direct is judged in the zone of the magnetic cell, which is twice as large as the crystal's primitive cell and folds its bands.", "Excitations within a partly filled d shell can absorb light far below this gap.", "The remaining notes are on the crystal's structure and ground state.", "r²SCAN+rVV10 can choose the wrong magnetic order, or give one to a crystal that really has none."], "values": {"band_gap_eV": 5.19, "gap_type": "indirect, but nearly direct", "least_direct_gap_eV": 5.22}, "structure": {"cell": {"a": 15.863, "b": 4.744, "c": 9.131, "beta": 89.26}, "sites": [["Co", "4g", 0.2442, 0.0373, 0.2944], ["H", "4g", -0.0036, 0.2803, 0.6229], ["H", "4g", 0.0646, 0.2648, 0.4713], ["H", "4g", 0.0625, 0.2452, 0.1911], ["H", "4g", 0.1323, 0.2802, 0.0453], ["H", "4g", 0.3619, 0.446, 0.4059], ["H", "4g", 0.4228, 0.1429, 0.3844], ["H", "4g", 0.442, 0.4189, 0.1289], ["H", "4g", 0.5011, 0.2708, 0.6179], ["C", "4g", 0.0309, 0.4119, 0.544], ["C", "4g", 0.0942, 0.4041, 0.1229], ["C", "4g", 0.1549, 0.4391, 0.7182], ["C", "4g", 0.3359, 0.1269, 0.5603], ["C", "4g", 0.3979, 0.2887, 0.4674], ["C", "4g", 0.4686, 0.4277, 0.5513], ["O", "4g", 0.1451, 0.1766, 0.7354], ["O", "4g", 0.2154, 0.4337, 0.2791], ["O", "4g", 0.2726, 0.0092, 0.5022], ["O", "4g", 0.3465, 0.1099, 0.697]], "relaxed_in": "r²SCAN+rVV10", "starting_structure": "a measured one from the Crystallography Open Database"}, "ground_state": {"method": "r²SCAN+rVV10", "program": "dft", "energy_above_hull_meV_per_atom": 112, "band_gap_eV": 2.52, "magnetic_order": "antiferromagnetic"}, "run_times": {"this_property": ["HSE06 single point with band energies (152 atoms, 6 k-points, bands at 3 k-points, spin-polarised): 2.0 min on 32 vCPUs (AMD EPYC)."]}}